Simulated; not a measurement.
{"formula": "CrSi2", "space_group": "P6_222", "property": "spin–orbit splittings at the band edges", "method": {"name": "r²SCAN with spin–orbit coupling", "program": "dft", "known_error": "In our tests on 11 semiconductors with no atom heavier than tellurium, r²SCAN's split-off energies were typically 5% under the measured ones (in Carrier and Wei, arXiv:cond-mat/0403409), while its gaps are usually too narrow, and its spin splittings have had only one test against measurement (Sakano et al., arXiv:1205.3005)."}, "notes": ["The bands, and so the gap, were made self-consistent with spin–orbit coupling, with no atom moved.", "The remaining notes are on the crystal's structure and ground state.", "A real form can lie above another if it is made at high pressure or temperature. DFT can also misrank two forms, as r²SCAN puts rutile above anatase, and hcp Co above bcc.", "r²SCAN puts the magnetic metals Cr, Fe and Co too low in energy beside many of their compounds, so one that has been made can seem unstable, most of all where that element is among its competing phases.", "In an intermetallic compound, boride, carbide or silicide of a transition metal, the gap in r²SCAN can be too wide as well as too narrow."], "caution": "The crystal's structure or ground state is in some doubt; see the notes after the results.", "values": {"r²SCAN_gap_without_the_coupling_eV": 0.57, "r²SCAN_gap_with_the_coupling_eV": 0.57, "valence_top_at": "L", "conduction_bottom_at": "M", "valence_spin_splitting_meV": 0, "valence_spin_splitting_coefficient_α_eV_Å": "under 0.05", "conduction_spin_splitting_meV": 0, "conduction_spin_splitting_coefficient_α_eV_Å": "under 0.05"}, "measured": ["The measured band gap is about 0.35 eV, an indirect gap, at an unstated temperature, by optical absorption, on a polycrystalline film, taken here to be of the form with space group P6_222 (Bost and Mahan, Journal of Applied Physics, 1988).", "A measured gap includes the effects of vibrations and of spin–orbit coupling, which usually narrow it, and an optical one is lower again by the exciton's binding. Where the gap is indirect, a value that isn't said to be direct or indirect may be the lowest direct gap.", "Measured: band gap 0.3 eV (approximate).", "Measured: band gap 0.3 eV (approximate value)."], "structure": {"cell": {"a": 4.365, "c": 6.314}, "sites": [["Cr", "3c", 0.5, 0, 0], ["Si", "6i", 0.1661, 0.3322, 0]], "relaxed_in": "r²SCAN", "starting_structure": "a measured one from the Crystallography Open Database"}, "ground_state": {"method": "r²SCAN", "program": "dft", "energy_above_hull_meV_per_atom": 21, "magnetic_order": "none"}, "notes_on_the_results": {"notes": ["Without the coupling, neither edge is a threefold level that lies clear of the other bands, so no split-off energy is given.", "Spins at the valence edge: the band's two branches lie within 1 meV of each other. Near L they have no splitting that is linear in k, or one with a coefficient under 0.05 eV Å.", "Spins at the conduction edge: the band's two branches lie within 1 meV of each other. Near M they have no splitting that is linear in k, or one with a coefficient under 0.05 eV Å.", "The remaining notes are on the crystal's structure and ground state.", "The crystal lies 21 meV per atom above another structure of this formula, one from the Materials Project in space group I4/mmm."]}, "run_times": {"this_property": ["r²SCAN+SOC single point with band energies (9 atoms, 180 k-points, with a search for the band edges): 60 s on 16 vCPUs (Intel Xeon)."]}}